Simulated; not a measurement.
{"formula": "BaZn2Ge2", "space_group": "I4/mmm", "property": "electric field gradients and quadrupole couplings", "method": {"name": "r²SCAN", "program": "dft", "known_error": "In our tests on 74 crystals, 83 quadrupole couplings of various elements lay typically 10% from the measured ones, and within 25% four times in five, though small ones can be far off."}, "notes": ["The gradients are for atoms at rest. Vzz is the tensor's principal value of largest size. A coupling is the size of eQVzz/h, for the isotope's tabulated quadrupole moment Q (Stone, IAEA, INDC(NDS)-0833, 2021)."], "caution": "Some of these results are doubtful; see the notes after them.", "structure": {"cell": {"a": 4.521, "c": 10.686}, "sites": [["Ba", "2a", 0, 0, 0], ["Zn", "4e", 0, 0, 0.3791], ["Ge", "4d", 0, 0.5, 0.25]], "relaxed_in": "r²SCAN", "starting_structure": "a calculated one from the Alexandria database"}, "values": {"sites": {"Ba": {"Vzz_1e21_V_per_m2": 1.93, "asymmetry": 0.0, "isotope": "137Ba", "quadrupole_coupling_size_MHz": 11.0, "highest_NQR_line_MHz": 5.52}, "Zn": {"Vzz_1e21_V_per_m2": -2.28, "asymmetry": 0.0, "Vzz_axis": "along c (towards a neighbouring Zn)", "isotope": "67Zn", "quadrupole_coupling_size_MHz": 6.73, "highest_NQR_line_MHz": 2.02}, "Ge": {"Vzz_1e21_V_per_m2": -12.9, "asymmetry": 0.0, "isotope": "73Ge", "quadrupole_coupling_size_MHz": 61.3, "highest_NQR_line_MHz": 10.2}}}, "ground_state": {"method": "r²SCAN", "program": "dft", "energy_above_hull_meV_per_atom": 84, "magnetic_order": "none"}, "notes_on_the_results": {"notes": ["At Ba and Ge, a coarser mesh of k-points may change the gradient by up to a quarter, or by 0.04 × 10²¹ V/m² where it is small.", "The remaining notes are on the crystal's structure and ground state.", "The crystal lies 84 meV per atom above another structure of this formula, one from the Materials Project in space group I4/mmm too but with its atoms arranged differently."]}, "run_times": {"this_property": ["r²SCAN single point with electric field gradients, 2 runs (5 atoms): 14 s (1,600 k-points) and 26 s (3,888 k-points) on 4 vCPUs (AMD EPYC)."]}}